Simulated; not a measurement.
{"formula": "Sr2Pd2Au15", "space_group": "R-3m", "property": "Bader charges", "method": {"name": "r²SCAN, with Bader's analysis of the density", "program": "our DFT code", "known_error": "In our tests on over 100 crystals, our DFT code's and VASP's mean charges of an element differed by 0.01 e in the median, and by about 0.3 e at most, in perchlorates, where our DFT code's match a calculation with all the electrons."}, "notes": ["Sites are numbered by element in the order of the structure's list, and are given only where an element's atoms differ by 0.05 e or more.", "A Bader charge is not an oxidation state: in a salt it's usually smaller, and in an alloy it also counts how the atoms share the space.", "Our own script averages the atoms' charges, and gives any maximum of the density on a bond between two like atoms of a non-metal or metalloid to those atoms.", "Electrons between the atoms, as in an electride, count as an atom's unless the density has a maximum there.", "The values leave out spin–orbit coupling."], "values": {"mean_charges_e": {"Sr": 1.51, "Pd": -0.04, "Au": -0.2}, "charges_of_unlike_sites_e": {"Au1": -0.15, "Au2": -0.19, "Au3": -0.22}, "mean_basin_volumes_Å3": {"Sr": 18.5, "Pd": 18.1, "Au": 19.9}}, "structure": {"cell": {"a": 9.603, "c": 13.991}, "sites": [["Sr", "6c", 0, 0, 0.3337], ["Pd", "6c", 0, 0, 0.0981], ["Au", "9d", 0.5, 0, 0.5], ["Au", "18f", 0.2991, 0, 0], ["Au", "18h", 0.1651, 0.8349, 0.4843]], "relaxed_in": "r²SCAN", "starting_structure": "a calculated one from the Alexandria database"}, "ground_state": {"method": "r²SCAN", "program": "our DFT code", "energy_above_hull_meV_per_atom": 23, "magnetic_order": "none"}, "run_times": {"this_property": ["Our DFT code, r²SCAN single point with Bader charges (19 atoms, 256 k-points): 19 s on 16 vCPUs (Intel Xeon)."]}}